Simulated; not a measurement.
{"series": "Wet etching by HF, with 3 further water molecules: Si(CH₃)₂R–OSiH₃", "what_changes": "the group R on the centre", "about": "These values are gathered from the members' own records, and the series may have further members that aren't given here. A pair of members is compared in the methods that have both. The methods disagree on it if two put it in opposite orders, each by more than any stated margin, and it's otherwise too close to tell if one is within that margin. Signs are counted likewise. A percentage is null where the mean size is within the margin. Agreement between methods doesn't show that they're right.", "quantities": [{"quantity": "the free-energy barrier at 25 °C, in kJ/mol, as the largest rise from the separate reactants, their complex or an intermediate", "methods_and_checks": ["Each cluster is a free molecule, whose name gives the bond that breaks after a dash, or as atoms 1 and 2 of its SMILES, and one step's rate isn't a film's etch rate. The functionals' values are def2-TZVPD single points by PySCF 2.15.1, in SMD water unless another continuum is named, on B3LYP-D4's structures, which a learned potential proposed, and with B3LYP-D4's vibrations. Any CCSD(T) is Psi4 1.11's DLPNO, with MP2's correction to the basis limit and ωB97M-V's solvation. The separate reactants are the cluster alone, and the etchant with its waters, each at 1 mol/L but for water, which is pure. Every method's barrier is along the path whose top is the lowest found by ωB97M-V, though it may start from a minimum beside that path, and every method's highest free energy is on that same path, which needn't be the lowest by the other methods. These calculations missed their check against measurements. ωB97M-V's barriers are 13 kJ/mol (17%) off on average for molecules in water, and order 49 of 53 clearly different pairs rightly, but its differences are about as far off as the measured ones are large. Against films' etch rates it's 27 kJ/mol (30%) off for Si, Ge and their compounds, and 44 (54%) too low for metals' oxides. It orders only 24 of 35 clear pairs of films rightly, and wrongly makes nitride faster than silica in dilute HF, and Ge slower than Si in H₂O₂."], "members": [{"member": "SiH(CH₃)₂–OSiH₃", "note": "Associative.", "ωB97M-V": 85.9, "PBE0-D3(BJ)": 84.9, "r²SCAN-D4": 77.1, "LC-ωPBE-D3(BJ)": 87.0, "CCSD(T)": 98.8, "ωB97M-V in C-PCM": 97.1}, {"member": "Si(CH₃)₃–OSiH₃", "note": "Associative.", "ωB97M-V": 106.4, "PBE0-D3(BJ)": 111.9, "r²SCAN-D4": 102.2, "LC-ωPBE-D3(BJ)": 111.0, "CCSD(T)": 120.6, "ωB97M-V in C-PCM": 121.8}, {"member": "Si(C₂H₅)(CH₃)₂–OSiH₃", "note": "Direct.", "ωB97M-V": 105.2, "PBE0-D3(BJ)": 109.9, "r²SCAN-D4": 99.2, "LC-ωPBE-D3(BJ)": 109.3, "ωB97M-V in C-PCM": 119.5}, {"member": "Si(C(CH₃)₃)(CH₃)₂–OSiH₃", "note": "Direct.", "ωB97M-V": 118.4, "PBE0-D3(BJ)": 123.9, "r²SCAN-D4": 112.4, "LC-ωPBE-D3(BJ)": 124.2, "ωB97M-V in C-PCM": 132.3}, {"member": "Si(CH=CH₂)(CH₃)₂–OSiH₃", "note": "Associative.", "ωB97M-V": 98.5, "PBE0-D3(BJ)": 103.8, "r²SCAN-D4": 93.6, "LC-ωPBE-D3(BJ)": 101.5, "ωB97M-V in C-PCM": 113.5}, {"member": "Si(CH₂CH₂CF₃)(CH₃)₂–OSiH₃", "note": "Associative.", "ωB97M-V": 106.1, "PBE0-D3(BJ)": 112.9, "r²SCAN-D4": 102.3, "LC-ωPBE-D3(BJ)": 111.5, "ωB97M-V in C-PCM": 121.3}, {"member": "Si(CH₂Cl)(CH₃)₂–OSiH₃", "note": "Associative.", "ωB97M-V": 99.8, "PBE0-D3(BJ)": 105.4, "r²SCAN-D4": 94.4, "LC-ωPBE-D3(BJ)": 104.6, "ωB97M-V in C-PCM": 116.7}], "agreement": {"margin": 4.0, "all methods": {"on_each_member's_sign": {"agree": 7, "disagree": 0}, "on_each_pair's_order": {"agree": 16, "disagree": 0, "too_close_to_tell": 5}}, "PBE0-D3(BJ) against ωB97M-V": {"on_each_member's_sign": {"agree": 7, "disagree": 0}, "on_each_pair's_order": {"agree": 17, "disagree": 0, "too_close_to_tell": 4}, "mean_difference": 4.63, "mean_absolute_difference_as_percent_of_the_mean_size": 4.8, "mean_absolute_difference_in_changes_between_members_as_percent_of_their_mean_size": 21.2}, "r²SCAN-D4 against ωB97M-V": {"on_each_member's_sign": {"agree": 7, "disagree": 0}, "on_each_pair's_order": {"agree": 17, "disagree": 0, "too_close_to_tell": 4}, "mean_difference": -5.59, "mean_absolute_difference_as_percent_of_the_mean_size": 5.4, "mean_absolute_difference_in_changes_between_members_as_percent_of_their_mean_size": 16.5}, "LC-ωPBE-D3(BJ) against ωB97M-V": {"on_each_member's_sign": {"agree": 7, "disagree": 0}, "on_each_pair's_order": {"agree": 17, "disagree": 0, "too_close_to_tell": 4}, "mean_difference": 4.11, "mean_absolute_difference_as_percent_of_the_mean_size": 4.0, "mean_absolute_difference_in_changes_between_members_as_percent_of_their_mean_size": 16.4}, "ωB97M-V in C-PCM against ωB97M-V": {"on_each_member's_sign": {"agree": 7, "disagree": 0}, "on_each_pair's_order": {"agree": 16, "disagree": 0, "too_close_to_tell": 5}, "mean_difference": 14.6, "mean_absolute_difference_as_percent_of_the_mean_size": 14.1, "mean_absolute_difference_in_changes_between_members_as_percent_of_their_mean_size": 17.6}, "CCSD(T) against ωB97M-V": {"on_each_member's_sign": {"agree": 2, "disagree": 0}, "on_each_pair's_order": {"agree": 1, "disagree": 0}, "mean_difference": 13.5, "mean_absolute_difference_as_percent_of_the_mean_size": 14.1, "mean_absolute_difference_in_changes_between_members_as_percent_of_their_mean_size": 6.3}}}, {"quantity": "the path's highest free energy above the separate reactants at 25 °C, in kJ/mol", "methods_and_checks": ["Each cluster is a free molecule, whose name gives the bond that breaks after a dash, or as atoms 1 and 2 of its SMILES, and one step's rate isn't a film's etch rate. The functionals' values are def2-TZVPD single points by PySCF 2.15.1, in SMD water unless another continuum is named, on B3LYP-D4's structures, which a learned potential proposed, and with B3LYP-D4's vibrations. Any CCSD(T) is Psi4 1.11's DLPNO, with MP2's correction to the basis limit and ωB97M-V's solvation. The separate reactants are the cluster alone, and the etchant with its waters, each at 1 mol/L but for water, which is pure. Every method's barrier is along the path whose top is the lowest found by ωB97M-V, though it may start from a minimum beside that path, and every method's highest free energy is on that same path, which needn't be the lowest by the other methods. These calculations missed their check against measurements. ωB97M-V's barriers are 13 kJ/mol (17%) off on average for molecules in water, and order 49 of 53 clearly different pairs rightly, but its differences are about as far off as the measured ones are large. Against films' etch rates it's 27 kJ/mol (30%) off for Si, Ge and their compounds, and 44 (54%) too low for metals' oxides. It orders only 24 of 35 clear pairs of films rightly, and wrongly makes nitride faster than silica in dilute HF, and Ge slower than Si in H₂O₂."], "members": [{"member": "SiH(CH₃)₂–OSiH₃", "ωB97M-V": 85.9, "PBE0-D3(BJ)": 84.9, "r²SCAN-D4": 77.1, "LC-ωPBE-D3(BJ)": 87.0, "CCSD(T)": 98.8, "ωB97M-V in C-PCM": 97.1}, {"member": "Si(CH₃)₃–OSiH₃", "ωB97M-V": 106.4, "PBE0-D3(BJ)": 111.9, "r²SCAN-D4": 102.2, "LC-ωPBE-D3(BJ)": 111.0, "CCSD(T)": 120.6, "ωB97M-V in C-PCM": 121.8}, {"member": "Si(C₂H₅)(CH₃)₂–OSiH₃", "ωB97M-V": 105.2, "PBE0-D3(BJ)": 109.9, "r²SCAN-D4": 99.2, "LC-ωPBE-D3(BJ)": 109.3, "ωB97M-V in C-PCM": 119.5}, {"member": "Si(C(CH₃)₃)(CH₃)₂–OSiH₃", "ωB97M-V": 118.4, "PBE0-D3(BJ)": 123.9, "r²SCAN-D4": 112.4, "LC-ωPBE-D3(BJ)": 124.2, "ωB97M-V in C-PCM": 132.3}, {"member": "Si(CH=CH₂)(CH₃)₂–OSiH₃", "ωB97M-V": 98.5, "PBE0-D3(BJ)": 103.8, "r²SCAN-D4": 93.6, "LC-ωPBE-D3(BJ)": 101.5, "ωB97M-V in C-PCM": 113.5}, {"member": "Si(CH₂CH₂CF₃)(CH₃)₂–OSiH₃", "ωB97M-V": 106.1, "PBE0-D3(BJ)": 112.9, "r²SCAN-D4": 102.3, "LC-ωPBE-D3(BJ)": 111.5, "ωB97M-V in C-PCM": 121.3}, {"member": "Si(CH₂Cl)(CH₃)₂–OSiH₃", "ωB97M-V": 99.8, "PBE0-D3(BJ)": 105.4, "r²SCAN-D4": 94.4, "LC-ωPBE-D3(BJ)": 104.6, "ωB97M-V in C-PCM": 116.7}], "agreement": {"margin": 4.0, "all methods": {"on_each_member's_sign": {"agree": 7, "disagree": 0}, "on_each_pair's_order": {"agree": 16, "disagree": 0, "too_close_to_tell": 5}}, "PBE0-D3(BJ) against ωB97M-V": {"on_each_member's_sign": {"agree": 7, "disagree": 0}, "on_each_pair's_order": {"agree": 17, "disagree": 0, "too_close_to_tell": 4}, "mean_difference": 4.63, "mean_absolute_difference_as_percent_of_the_mean_size": 4.8, "mean_absolute_difference_in_changes_between_members_as_percent_of_their_mean_size": 21.2}, "r²SCAN-D4 against ωB97M-V": {"on_each_member's_sign": {"agree": 7, "disagree": 0}, "on_each_pair's_order": {"agree": 17, "disagree": 0, "too_close_to_tell": 4}, "mean_difference": -5.59, "mean_absolute_difference_as_percent_of_the_mean_size": 5.4, "mean_absolute_difference_in_changes_between_members_as_percent_of_their_mean_size": 16.5}, "LC-ωPBE-D3(BJ) against ωB97M-V": {"on_each_member's_sign": {"agree": 7, "disagree": 0}, "on_each_pair's_order": {"agree": 17, "disagree": 0, "too_close_to_tell": 4}, "mean_difference": 4.11, "mean_absolute_difference_as_percent_of_the_mean_size": 4.0, "mean_absolute_difference_in_changes_between_members_as_percent_of_their_mean_size": 16.4}, "ωB97M-V in C-PCM against ωB97M-V": {"on_each_member's_sign": {"agree": 7, "disagree": 0}, "on_each_pair's_order": {"agree": 16, "disagree": 0, "too_close_to_tell": 5}, "mean_difference": 14.6, "mean_absolute_difference_as_percent_of_the_mean_size": 14.1, "mean_absolute_difference_in_changes_between_members_as_percent_of_their_mean_size": 17.6}, "CCSD(T) against ωB97M-V": {"on_each_member's_sign": {"agree": 2, "disagree": 0}, "on_each_pair's_order": {"agree": 1, "disagree": 0}, "mean_difference": 13.5, "mean_absolute_difference_as_percent_of_the_mean_size": 14.1, "mean_absolute_difference_in_changes_between_members_as_percent_of_their_mean_size": 6.3}}}, {"quantity": "the free energy of the whole reaction with the neutral reagent, between separate molecules with no explicit water at 25 °C, in kJ/mol", "methods_and_checks": ["Each cluster is a free molecule, whose name gives the bond that breaks after a dash, or as atoms 1 and 2 of its SMILES, and one step's rate isn't a film's etch rate. The functionals' values are def2-TZVPD single points by PySCF 2.15.1, in SMD water unless another continuum is named, on B3LYP-D4's structures, which a learned potential proposed, and with B3LYP-D4's vibrations. Any CCSD(T) is Psi4 1.11's DLPNO, with MP2's correction to the basis limit and ωB97M-V's solvation. The separate reactants are the cluster alone, and the etchant with its waters, each at 1 mol/L but for water, which is pure.", "Against eight measured equilibria, ωB97M-V's net reactions are 28 kJ/mol (109%) too favourable for the four in which HF replaces a borate's OH, and 6 (47%) off on average for the rest.", "Against the NBS tables (Wagman et al., J. Phys. Chem. Ref. Data 11, Suppl. 2, 1982), ωB97M-V in SMD hydrates a lone HF 14 kJ/mol (43%) too weakly, and a water 4 kJ/mol (16%) too strongly, which by itself makes the side with HF too high."], "members": [{"member": "SiH(CH₃)₂–OSiH₃", "ωB97M-V": -33.8, "PBE0-D3(BJ)": -31.1, "r²SCAN-D4": -35.8, "LC-ωPBE-D3(BJ)": -30.5, "CCSD(T)": -30.9, "ωB97M-V in C-PCM": -30.4}, {"member": "Si(CH₃)₃–OSiH₃", "ωB97M-V": -36.6, "PBE0-D3(BJ)": -34.0, "r²SCAN-D4": -38.8, "LC-ωPBE-D3(BJ)": -33.3, "CCSD(T)": -33.9, "ωB97M-V in C-PCM": -33.4}, {"member": "Si(C₂H₅)(CH₃)₂–OSiH₃", "ωB97M-V": -35.5, "PBE0-D3(BJ)": -32.9, "r²SCAN-D4": -38.0, "LC-ωPBE-D3(BJ)": -31.9, "CCSD(T)": -32.9, "ωB97M-V in C-PCM": -32.2}, {"member": "Si(C(CH₃)₃)(CH₃)₂–OSiH₃", "ωB97M-V": -36.7, "PBE0-D3(BJ)": -34.2, "r²SCAN-D4": -39.7, "LC-ωPBE-D3(BJ)": -32.7, "CCSD(T)": -34.8, "ωB97M-V in C-PCM": -33.5}, {"member": "Si(CH=CH₂)(CH₃)₂–OSiH₃", "ωB97M-V": -35.5, "PBE0-D3(BJ)": -32.3, "r²SCAN-D4": -36.8, "LC-ωPBE-D3(BJ)": -31.6, "CCSD(T)": -32.7, "ωB97M-V in C-PCM": -31.7}, {"member": "Si(CH₂CH₂CF₃)(CH₃)₂–OSiH₃", "ωB97M-V": -33.1, "PBE0-D3(BJ)": -30.4, "r²SCAN-D4": -35.8, "LC-ωPBE-D3(BJ)": -29.3, "CCSD(T)": -30.6, "ωB97M-V in C-PCM": -29.6}, {"member": "Si(CH₂Cl)(CH₃)₂–OSiH₃", "ωB97M-V": -31.1, "PBE0-D3(BJ)": -29.1, "r²SCAN-D4": -34.0, "LC-ωPBE-D3(BJ)": -27.6, "CCSD(T)": -28.6, "ωB97M-V in C-PCM": -27.6}], "agreement": {"margin": 4.0, "all methods": {"on_each_member's_sign": {"agree": 7, "disagree": 0}, "on_each_pair's_order": {"agree": 2, "disagree": 0, "too_close_to_tell": 19}}, "PBE0-D3(BJ) against ωB97M-V": {"on_each_member's_sign": {"agree": 7, "disagree": 0}, "on_each_pair's_order": {"agree": 2, "disagree": 0, "too_close_to_tell": 19}, "mean_difference": 2.61, "mean_absolute_difference_as_percent_of_the_mean_size": 7.6, "mean_absolute_difference_in_changes_between_members_as_percent_of_their_mean_size": null}, "r²SCAN-D4 against ωB97M-V": {"on_each_member's_sign": {"agree": 7, "disagree": 0}, "on_each_pair's_order": {"agree": 2, "disagree": 0, "too_close_to_tell": 19}, "mean_difference": -2.37, "mean_absolute_difference_as_percent_of_the_mean_size": 6.9, "mean_absolute_difference_in_changes_between_members_as_percent_of_their_mean_size": null}, "LC-ωPBE-D3(BJ) against ωB97M-V": {"on_each_member's_sign": {"agree": 7, "disagree": 0}, "on_each_pair's_order": {"agree": 3, "disagree": 0, "too_close_to_tell": 18}, "mean_difference": 3.63, "mean_absolute_difference_as_percent_of_the_mean_size": 10.5, "mean_absolute_difference_in_changes_between_members_as_percent_of_their_mean_size": null}, "CCSD(T) against ωB97M-V": {"on_each_member's_sign": {"agree": 7, "disagree": 0}, "on_each_pair's_order": {"agree": 4, "disagree": 0, "too_close_to_tell": 17}, "mean_difference": 2.56, "mean_absolute_difference_as_percent_of_the_mean_size": 7.4, "mean_absolute_difference_in_changes_between_members_as_percent_of_their_mean_size": null}, "ωB97M-V in C-PCM against ωB97M-V": {"on_each_member's_sign": {"agree": 7, "disagree": 0}, "on_each_pair's_order": {"agree": 4, "disagree": 0, "too_close_to_tell": 17}, "mean_difference": 3.41, "mean_absolute_difference_as_percent_of_the_mean_size": 9.9, "mean_absolute_difference_in_changes_between_members_as_percent_of_their_mean_size": null}}}]}